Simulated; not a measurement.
{"property": "adsorption energy beyond DFT", "adsorbate": "Mo(CO)6", "adsorbate_name": "hexacarbonylmolybdenum", "adsorbate_formula": "C6MoO6", "surface": "bare W(110)", "series": ["Adsorption of the metal carbonyls on bare W(110), changing the metal", "Adsorption of compounds of Mo on bare W(110), changing the ligands", "Adsorption of Mo(CO)6 on the close-packed faces of bare metals, changing the metal", "Adsorption of Mo(CO)6 on the metals, nitrides and oxides that meet in selective deposition, changing the surface"], "definition": "The energy of the slab with one adsorbate, less those of the relaxed clean slab and the free adsorbate, so that a negative one means binding. It has no zero-point, thermal or spin–orbit term.", "slab": "The slab was cut from the bulk crystal, with 4 atomic layers. The lowest 2 are held at the bulk's places. Its cell has 64 W, and one adsorbate on one side, which is 0.88 per nm².", "structures": "A value beyond DFT is from single points on r²SCAN+rVV10's lattice and structures, and not at its own minimum. The structure with the adsorbate is the lowest found in which it stays whole, from poses that learned potentials proposed. 3 of its C are each bonded to 3 W of the surface; 1 of its O is bonded to 1 W of the surface; 2 of its O are each bonded to 2 W of the surface.", "methods": {"RPA": "Exact exchange and the RPA's correlation on PBEsol's orbitals, with PAW, cutoffs of 570 eV for the orbitals and 200 eV for the response, and the DFT code's own corrections for that cutoff and for the mesh. It takes the whole slab, without spin, in a cell 24 Å high, with a shifted 2×2 mesh, and the free adsorbate in a box. The slab has Fermi–Dirac smearing of 0.1 eV.", "the functionals": "Plane-wave PAW DFT, with a dipole correction and Gaussian smearing of 0.2 eV, extrapolated to none. r²SCAN+rVV10 relaxed the slabs at a cutoff of 570 eV with a Γ-centred 3×3 mesh. rev-vdW-DF2 and vdW-DF2 each relaxed the lowest structure and its references again, with no search of its own (so a looser form may be lower in it) and with the slab scaled to its own lattice, at 510 eV (570 for vdW-DF2). The free adsorbate is in a box, at Γ with 0.01 eV of smearing, relaxed from a conformer that the learned potential OrbMol chose. The DFT code's cutoffs are the middle of a smooth edge, and its single points have its search for lower electronic states. The slab's runs have no spin, and that with the adsorbate was tested for a magnetic state."}, "known_errors": {"beyond DFT": "This sort of face and adsorbate is unchecked against measurements. Against 16 measured energies of NH₃ and small organic molecules on Cu, Ag, Au and Pt, RPA erred by 0.12 eV (18%) on average, and missed our marks for changes between like cases; r²SCAN+rVV10 erred by 0.22 eV (31%) in the same cases. In tests of convergence alone, a finer mesh or a higher response cutoff moved the RPA by 0.01 eV (1%) on average.", "the functionals": "Against 16 measured energies of NH₃ and small organic molecules on Cu, Ag, Au and Pt, r²SCAN+rVV10 failed our check. It missed them by 0.22 eV on average (31% of their mean), always binding too strongly, and changes between like cases by 0.22 eV (42%). The other methods' errors in the energies were 11% in rev-vdW-DF2, 34% in vdW-DF2 and 55% in RPBE (4 cases). None of those adsorbates had Mo. Against the RPA on its own structures, on Cu, Ru, Mo and TiN, r²SCAN+rVV10 bound molecules more strongly by 0.42 eV on average (44%, in 38 cases), and atoms and radicals by 0.45 eV (12%, in 17). rev-vdW-DF2 did so by 21% and 13%. In 70 random cases, two searches that were at least as thorough as this one differed by over 0.05 eV in five (by up to 1.2 eV, or about 50%), and in a sixth only one of them found a minimum with the molecule whole. So a lower structure is missed in a few per cent or more. In 25 cases, 1.3 to 2 times the area moved the energy by 0.02 eV on average (1%), and 0.19 at most. On ten metallic faces two more held layers moved CO's and O's energies by 0.06 eV on average (2%), and by 0.13 at most."}, "notes": ["In r²SCAN+rVV10 the search also met a lower product of a reaction, so the whole adsorbate is at best metastable."], "doubts": ["Some of these results are doubtful; see the notes after them."], "adsorption_energy_eV": {"RPA": -4.21, "r²SCAN+rVV10": -5.16, "rev-vdW-DF2": -4.55, "vdW-DF2": -1.73}, "agreement": "All the methods agree on the sign.", "structure": {"about": "In Å, from the slab's nearest atom, with z along the outward normal.", "cell_ang": [[10.951, 0.0, 0.0], [-3.65, 10.325, 0.0], [0.0, 0.0, 28.0]], "adsorbate": ["Mo -2.72 1.90 2.42", "C -2.59 3.74 1.33", "O -3.02 5.01 1.65", "C -4.11 2.99 3.54", "O -4.85 3.59 4.15", "C -1.25 2.60 3.69", "O -0.42 2.98 4.37", "C -4.44 1.23 1.33", "O -5.77 1.18 1.66", "C -1.16 0.76 1.62", "O -0.17 0.10 2.10", "C -3.11 0.29 3.66", "O -3.35 -0.60 4.32"], "nearest_atoms_of_the_slab": ["W 0.00 0.00 0.00", "W -1.81 5.23 -0.07", "W -5.54 -0.04 -0.07", "W -3.75 2.65 -0.11", "W -6.47 2.58 0.04", "W -4.59 5.24 0.04", "W -0.95 2.66 0.12", "W -2.82 0.01 0.12", "W -8.27 0.02 -0.09", "W -2.77 7.79 -0.10", "W -4.61 1.28 -2.25", "W -2.75 3.92 -2.25", "W -1.85 -2.55 -0.08", "W 1.78 2.60 -0.08", "W -1.87 1.32 -2.16"]}, "notes_on_the_results": {"doubts": ["The RPA's value includes a correction of +0.51 eV for its mesh, which may be too coarse."]}, "run_times": ["the RPA on PBEsol's orbitals, in the DFT code, 2 runs (64 to 77 atoms): 236 to 251 s each on one H200.", "the RPA on PBEsol's orbitals, for the free adsorbate, in the DFT code (13 atoms): 70 s on one H200."]}